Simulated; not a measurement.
{"material": "amorphous B₆₉Ca₃₁ oxide", "nominal_atomic_percent": {"B": 29.42, "Ca": 13.22, "O": 57.36}, "how_its_cells_were_made": "The learned potential PET-MAD-S 1.6 cooled 6 melts of about 102 atoms (starting temperature 2600 to 3100 K) at 70 to 86 K/ps, with its pressure corrected to DFT's, to 45% of their starting temperature, and then to 300 K in a few ps. VASP, in r²SCAN+rVV10 without spin, then relaxed each glass's atoms and volume at 0 K. Springs kept the hot anions from pairing. So fast a quench leaves more disorder than a real glass has, and the composition may really crystallise or unmix.", "cell": "Number 2 of 6. One cell's values scatter about the glass's.", "atoms_in_the_cell": {"B": 30, "Ca": 14, "O": 59}, "structure": {"method": "A learned potential's quench, last relaxed in r²SCAN+rVV10 by our DFT code.", "cubic_cell_side_angstrom": 10.577, "positions_angstrom": {"B": [[0.29, 0.18, 3.17], [6.54, 7.0, 5.48], [1.55, 8.1, 7.02], [4.26, 7.75, 9.83], [7.3, 0.42, 5.69], [8.42, 10.29, 9.34], [8.5, 4.5, 9.66], [8.93, 6.93, 4.45], [7.51, 5.37, 1.21], [5.22, 7.98, 7.32], [7.73, 1.45, 7.85], [2.4, 0.84, 0.28], [0.19, 3.43, 8.52], [0.06, 6.02, 4.33], [7.66, 8.89, 4.43], [9.95, 8.71, 8.34], [2.74, 8.51, 2.69], [1.99, 0.95, 4.89], [5.07, 4.89, 5.6], [1.73, 7.59, 10.31], [8.74, 1.43, 2.7], [5.64, 9.38, 0.92], [1.19, 9.56, 1.15], [2.04, 2.76, 1.92], [3.45, 9.5, 6.67], [4.28, 5.41, 0.36], [3.7, 2.09, 3.5], [4.64, 0.83, 10.22], [4.49, 3.24, 9.61], [7.26, 3.53, 6.66]], "Ca": [[1.66, 3.66, 5.59], [1.49, 5.66, 1.84], [8.66, 8.93, 1.47], [5.21, 10.33, 3.77], [4.61, 2.07, 6.77], [7.83, 4.28, 4.09], [2.57, 5.4, 8.47], [6.47, 2.55, 1.41], [9.4, 5.76, 7.18], [1.45, 0.36, 8.05], [3.0, 6.92, 4.85], [5.59, 7.04, 2.45], [10.14, 2.03, 0.25], [7.13, 7.31, 9.32]], "O": [[10.19, 6.95, 5.26], [7.87, 2.29, 3.24], [1.18, 0.24, 0.24], [4.38, 8.5, 6.37], [5.04, 8.21, 8.64], [9.64, 3.76, 9.35], [1.43, 1.46, 5.97], [5.19, 2.02, 9.83], [8.47, 3.83, 6.25], [5.44, 6.09, 4.97], [2.73, 1.86, 1.12], [7.86, 5.26, 8.79], [6.74, 4.92, 2.24], [5.07, 8.24, 0.4], [7.65, 6.68, 0.92], [4.44, 6.25, 9.83], [6.29, 7.22, 6.92], [1.47, 6.26, 10.22], [2.16, 9.12, 6.24], [2.63, 2.95, 3.17], [9.95, 1.16, 3.4], [8.0, 1.06, 9.13], [8.63, 8.17, 3.78], [3.83, 3.46, 8.49], [0.7, 8.67, 7.94], [8.1, 4.32, 0.42], [3.38, 1.29, 4.64], [2.51, 9.48, 1.73], [0.95, 3.41, 1.52], [6.08, 3.98, 5.98], [6.96, 2.59, 7.66], [9.09, 7.73, 8.21], [3.68, 0.07, 7.25], [1.83, 7.54, 2.99], [0.75, 2.27, 8.87], [9.5, 5.88, 3.5], [7.88, 10.19, 4.69], [0.79, 8.4, 0.38], [6.47, 8.27, 4.75], [6.39, 9.25, 2.04], [6.04, 0.82, 5.6], [0.65, 4.31, 7.58], [1.18, 5.33, 4.27], [8.53, 0.93, 1.45], [7.72, 9.41, 10.03], [4.65, 4.07, 0.13], [3.94, 8.49, 3.37], [2.89, 8.14, 9.78], [8.11, 0.67, 6.79], [1.92, 6.84, 6.91], [4.87, 1.94, 2.93], [3.84, 5.79, 1.55], [5.42, 0.1, 0.46], [3.34, 0.49, 9.91], [3.79, 4.56, 5.74], [1.44, 0.17, 3.9], [9.68, 10.01, 8.82], [0.13, 9.84, 2.16], [7.84, 6.4, 5.26]]}}, "density": {"method": "The volume that VASP's r²SCAN+rVV10 gave after the learned potential's quench.", "known_error": "It was 4% from the measured density (root mean square) in 45 oxide glasses and dense films.", "g_per_cm3": 2.57}, "thermal_conductivity": {"method": "Calculated by the harmonic theory of Allen and Feldman, in r²SCAN+rVV10 without spin, by our plane-wave PAW DFT code. That relaxed the cell's atoms again at its volume, to 0.003 eV/Å, and found its force constants by perturbation theory, at 500 eV and Γ. They were interpolated to 4×4×4 wavevectors, with the long-ranged forces of the Born charges. A mode's diffusivity sums its couplings to the others by the heat flux, and we gave that sum's delta function a Gaussian's standard deviation of 1.6 meV, which is four spacings of the lower half of the modes. The modes have Bose–Einstein statistics, and the structure is frozen at every temperature. Anharmonicity, the long free paths of sound waves, any electrons' heat and a film's interfaces are left out.", "known_error": "It usually reads low, and it failed its check on films. For about 55 bulk oxide glasses at room temperature, it gave a median 0.8 of the measured value, and 0.65 to 1.1 for eight in ten. About a quarter of those were measured as diffusivities, which we multiplied by our own heat capacities. For 19 oxide and nitride films the median was 0.8 too, but that range was 0.5 to 1.6, and it predicted the changes between one laboratory's films no better than assuming none. In–Zn and In–Ga–Zn oxides read 0.45 to 0.75, and no oxide of Hf or Zr could be checked. Other temperatures are nearly unchecked, and the cold values can be much lower still, as Si₃N₄'s was at 100 K.", "at_300_k_w_per_m_k": 0.722, "along_x_y_and_z_at_300_k_w_per_m_k": [0.648, 0.928, 0.591], "by_temperature_w_per_m_k": {"100 K": 0.414, "150 K": 0.538, "200 K": 0.619, "250 K": 0.677, "300 K": 0.722, "400 K": 0.789, "500 K": 0.835, "600 K": 0.868}}, "dielectric_response": {"method": "Perturbation theory in r²SCAN+rVV10 by our DFT code, on a shifted 2×2×2 mesh, with the ions' part from the harmonic modes at Γ. One soft mode can dominate that part in a cell.", "known_error": "These weren't themselves checked against measurements. In 356 oxide cells both constants were a median 2% above those of a method in VASP, whose static constant erred by about 25% against measured oxides. That one was 1.6 to 1.8 times too high for five of nine films with much La or Zr, and only 0.4 to 0.6 of the four highest measured constants, those of Nb₂O₅, SrTa₂O₆, LaLuO₃ and a bismuth borate.", "electronic_dielectric_constant": 2.62, "static_dielectric_constant": 7.34, "mean_born_charges_e": {"B": 2.18, "Ca": 2.38, "O": -1.68}}, "run_times": ["r²SCAN+rVV10 relaxation, perturbation theory with a field and Allen–Feldman sums in our DFT code (103 atoms): 358 s on 16 vCPUs (AMD EPYC)."]}